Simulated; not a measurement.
{"fragment": "MoI4", "formula": "MoI4", "face": "tetragonal MoSi₂(110)", "about": "Part of a network of reactions for the thermal atomic layer deposition of MoSi2 on itself. The slab was cut from the crystal at rev-vdW-DF2's lattice (a = 3.215, c = 7.867 Å), and is 6.8 Å thick, with its lowest 50% of atoms held and Mo and Si outermost. In rev-vdW-DF2 its surface energy is 8% above that of the lowest face that was tried, (112), at chemical potentials midway between those of the film's equilibria with its two neighbouring solids. In rev-vdW-DF2's tests of this slab with Cl, CO and an adatom, a finer k-mesh than the energies' moved an energy of adsorption by up to 0.005 eV (0.2%), a wider cell (where the site was the same) by 0.007 eV (0.3%), and more held layers by 0.04 eV (2.1%), where the percentages are of those energies' mean size. The film is taken to be this form of the crystal, though it may grow in another, or be amorphous.", "method": "Plane-wave PAW DFT. rev-vdW-DF2 made the structures and vibrations, from starts that learned potentials proposed, and r²SCAN+rVV10, optB88-vdW and RPBE are single points on those structures. optB88-vdW is close kin to rev-vdW-DF2, so their agreement shows little, and RPBE has no dispersion, so it binds large fragments too weakly. A star marks what is adsorbed. Each fragment is alone in its cell on a clean face, where a film that grows is crowded and rough. Energies are electronic, with no zero-point energy unless they say so. The slab is Mo28Si56, with its lowest 42 atoms held, in a cell of 1.25 nm² by 22.5 Å, with a dipole correction. Its k-mesh is 2×2 shifted for structures and 3×3 for energies, which are extrapolated from a Gaussian smearing of 0.2 eV. Each energy had a search for lower electronic states. rev-vdW-DF2's also tested for a magnet, and the other methods have spin only where it found one. Free molecules and solids were relaxed in rev-vdW-DF2 too, in cells and meshes of their own, and each method has one cutoff for them and the slab. Atoms count as bonded within 1.22 times the sum of their covalent radii plus 0.1 Å, and hollows of different stacking aren't told apart. Wavenumbers are with the slab held still, so by the reduced mass the stretch of a bond to one of its atoms is too low, by up to about half where that atom is much the lighter.", "search": "The learned potential PET-MAD relaxed 112 starts, which were made by bringing the free molecule down onto the face, and as that could put its centre on the slab, 72 more that were docked. It then tried 96 changes to the lowest. Another learned potential relaxed 144 more starts. DFT relaxed 3 of the proposed structures.", "known_errors": ["Against 9 binding energies of H, O and small molecules on Ru, Rh and Ir, derived from measurements, the mean absolute error was 0.33 eV (29% of the mean size) in rev-vdW-DF2, 0.49 (43%) in r²SCAN+rVV10, 0.33 (29%) in optB88-vdW and 0.29 (25%) in RPBE. In rev-vdW-DF2, all of them were too strong. RPBE's error is mostly that of NH₃ and two alkanes, which it binds too weakly or not at all. In rev-vdW-DF2, 7 differences between them of over 0.2 eV (0.61 on average) were 25% off, and 100% had the right sign. So rev-vdW-DF2 missed our pass mark (0.2 eV and 25%, with differences under 50% off and 85% right in sign). Trends between faces are barely tested. No measured case had a halogen, a precursor or a large ligand, or was on Mo or a compound.", "In all 26 whole reactions that were checked against tabulated enthalpies (of metal halides, carbonyls and RuO₄), all four methods put the way from the gaseous precursor to the film too far uphill, by a mean 1.6 to 1.9 eV a molecule (47% to 57% of the mean size). Their spread doesn't show this error, and how it's shared among the steps is unknown.", "A random 75 early fragments were searched again, about three times as hard and from another seed. In rev-vdW-DF2 that found a state over 0.1 eV lower (3% of a mean formation energy) in 6 of them, by at most 0.8 eV. The larger ones among them had had about 50 to 65 starts on PET-MAD, where later ones have 112."], "first_starts_that_became_something_else_on_PET-MAD": {"MoI3* + I*": 1}, "adsorption_energy_eV": {"reaction": "MoI4(g) → MoI4*", "unpaired_electrons_in_the_gas": 2, "rev-vdW-DF2": -6.08, "r²SCAN+rVV10": -6.12, "optB88-vdW": -5.9, "RPBE": -3.82, "range": "2.30 eV, 42% of their mean size (0.22 eV without RPBE)", "signs": "agree"}, "formation_energy_eV": {"reaction": "Mo(solid) + 4 HI(g) → MoI4* + 2 H2(g)", "rev-vdW-DF2": -7.02, "r²SCAN+rVV10": -7.47, "optB88-vdW": -7.17, "RPBE": -4.95, "range": "2.52 eV, 38% of their mean size (0.45 eV without RPBE)", "signs": "agree"}, "desorption": {"about": "Whole, by detailed balance with an ideal gas, assuming that every collision sticks with no barrier, on 15 sites a nm². It may react sooner. The adsorbate's atoms vibrate harmonically on a rigid slab, with imaginary modes and those under 50 cm⁻¹ raised to that, which understates the entropy of what is loosely bound.", "°C": [200, 300, 400], "rev-vdW-DF2_zero_point_change_on_adsorbing_eV": 0.02, "free_energy_of_adsorption_at_10_Pa_eV": {"rev-vdW-DF2": [-4.54, -4.24, -3.93], "r²SCAN+rVV10": [-4.58, -4.28, -3.97], "optB88-vdW": [-4.36, -4.05, -3.75], "RPBE": [-2.28, -1.98, -1.67]}, "log10_rate_constant_per_s": {"rev-vdW-DF2": [-44.9, -33.8, -26.0], "r²SCAN+rVV10": [-45.3, -34.1, -26.3], "optB88-vdW": [-42.9, -32.2, -24.6], "RPBE": [-20.8, -13.9, -9.1], "range": [24.5, 20.2, 17.2], "range_without_RPBE": [2.4, 1.9, 1.7]}}, "in_rev-vdW-DF2": {"bonded": "Mo to 2 Mo and 2 Si; I to 1 Mo and 1 Si (×2); I to 1 Mo (×2)", "bonds_to_the_slab_Å": {"Mo1–Si(s)": [2.5, 2.5], "Mo1–Mo(s)": [3.15, 3.15], "I2–Mo(s)": [2.95], "I2–Si(s)": [3.08], "I3–Mo(s)": [2.95], "I3–Si(s)": [3.07], "I4–Mo(s)": [2.84], "I5–Mo(s)": [2.84]}, "own_bonds_Å": {"Mo1–I2": 2.88, "Mo1–I3": 2.88, "Mo1–I4": 2.74, "Mo1–I5": 2.74}, "bader_charge_e": -0.8, "bader_charges_e": {"Mo1": 0.61, "I2": -0.34, "I3": -0.34, "I4": -0.36, "I5": -0.36}, "work_function_eV": {"clean": 4.45, "with_it": 4.66}, "d_band_centre_of_the_bonded_atoms_when_clean_eV": -0.11, "moment_of_the_cell_μB": 1.25, "largest_move_of_a_slab_atom_Å": 0.1, "wavenumbers_cm-1": "32 37 46 70 74 78 83 96 96 96 99 126 165 213 213", "poses_and_their_eV_above_it_on_the_structures_mesh": [["Mo to 2 Mo and 2 Si; I to 1 Mo and 1 Si (×2); I to 1 Mo (×2)", 0.0], ["Mo to 2 Mo and 2 Si; I to 1 Mo (×2); I to 1 Mo and 1 Si (×2)", 0.0], ["Mo to 2 Mo and 2 Si; I to 1 Mo (×2); I to 1 Mo and 1 Si (×2)", 0.11]], "structure_Å": "Mo1 0.00 0.00 2.14; I2 2.77 -0.55 2.69; I3 -2.77 0.55 2.68; I4 0.51 2.61 2.81; I5 -0.51 -2.61 2.81; Si(s) 1.28 -0.25 0.01; Si(s) -1.29 0.25 0.01; Mo(s) -0.44 -2.26 -0.01; Mo(s) 0.44 2.26 -0.01; Mo(s) 3.83 -0.74 -0.06; Mo(s) -3.83 0.74 -0.06"}, "run_times": ["a search for a fragment's poses with the learned potential PET-MAD (89 atoms): 1,150 s on 16 vCPUs (Intel Xeon).", "relaxations with a learned potential, and not DFT (89 atoms): 11 s on one shared H100.", "rev-vdW-DF2 relaxation of a slab, 4 runs (84 to 89 atoms): 23 to 262 s each on 16 vCPUs (AMD EPYC, Intel Xeon).", "rev-vdW-DF2 single point on a slab, with a search for lower electronic states, 3 runs (84 to 89 atoms): 35 to 324 s each on 16 vCPUs (AMD EPYC, Intel Xeon).", "r²SCAN+rVV10 single point on a slab, with a search for lower electronic states, 2 runs (84 to 89 atoms): 251 to 664 s each on 16 vCPUs (Intel Xeon).", "optB88-vdW single point on a slab, with a search for lower electronic states, 2 runs (84 to 89 atoms): 63 to 207 s each on 16 vCPUs (AMD EPYC, Intel Xeon).", "RPBE single point on a slab, with a search for lower electronic states, 2 runs (84 to 89 atoms): 101 to 155 s each on 16 vCPUs (AMD EPYC, Intel Xeon).", "rev-vdW-DF2 force constants of an adsorbate by finite differences in the DFT code (89 atoms): 646 s on 16 vCPUs (AMD EPYC)."]}